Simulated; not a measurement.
{"formula": "RuP2", "space_group": "Pnnm", "property": "the gap in a hybrid made for molecules, with unscreened exchange at long range", "method": {"name": "a long-range corrected hybrid, starting from the crystal as relaxed in r²SCAN", "program": "dft", "settings": {"hybrid": "LC-wPBE"}, "run_in": "LC-ωPBE", "as_run": ["The DFT code calculated the crystal as relaxed in r²SCAN, with no atom moved, in LC-ωPBE, which has no exact exchange at short range and 100% at long range, on PBE."], "in_general": "CAM-B3LYP (Yanai et al., 2004) and LC-ωPBE (Vydrov and Scuseria, 2006) lack a crystal's screening. Spin–orbit coupling and zero-point motion are left out. Allowing for those, in our tests CAM-B3LYP's gaps were 1 to 3 eV too wide in semiconductors and main-group oxides, and LC-ωPBE's 4 to 5, reaching 5 and 7 with partly filled d shells. CAM-B3LYP was within about 1 eV in alkali halides and alkaline-earth fluorides. The DFT code gives the levels and the moments. Our own scripts find the band edges, taking levels between the k-mesh's points from a like hybrid of shorter range."}, "notes": ["The DFT code calculated the crystal as relaxed in r²SCAN, with no atom moved, in LC-ωPBE, which has no exact exchange at short range and 100% at long range, on PBE."], "values": {"band_gap_by_LC-ωPBE_in_eV": 5.32}, "structure": {"cell": {"a": 5.116, "b": 5.902, "c": 2.896}, "sites": [["Ru", "2a", 0, 0, 0], ["P", "4g", 0.1628, 0.3736, 0]], "relaxed_in": "r²SCAN", "starting_structure": "a measured one from the Crystallography Open Database"}, "notes_on_the_results": {"notes": ["Band gap (LC-ωPBE): 5.32 eV, indirect, from a point near k = (0.49, 0.5, 0.14) to a point near k = (0, 0, 0.2). The least direct gap is 6.31 eV, at a point near k = (0, 0.27, 0.24). r²SCAN's own gap is 0.62 eV, and its least direct gap is 1.12 eV. Here k is in the reciprocal axes of the conventional cell."]}, "run_times": {"this_calculation": ["LC-ωPBE single point (6 atoms, 250 k-points): 16 s on 16 vCPUs (AMD EPYC).", "The DFT code, double-range-separated hybrid single point with band energies (6 atoms, 250 k-points, bands at 7 k-points): 74 s on 16 vCPUs (Intel Xeon).", "Together these used 24 vCPU-minutes."]}}